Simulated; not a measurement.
{"formula": "Ag5Au", "space_group": "Cmmm", "property": "Bader charges", "method": {"name": "r²SCAN, with Bader's analysis of the density", "program": "our DFT code", "known_error": "In our tests on over 100 crystals, our DFT code's and VASP's mean charges of an element differed by 0.01 e in the median, and by about 0.3 e at most, in perchlorates, where our DFT code's match a calculation with all the electrons."}, "notes": ["Sites are numbered by element in the order of the structure's list, and are given only where an element's atoms differ by 0.05 e or more.", "A Bader charge is not an oxidation state: in a salt it's usually smaller, and in an alloy it also counts how the atoms share the space.", "Our own script averages the atoms' charges, and gives any maximum of the density on a bond between two like atoms of a non-metal or metalloid to those atoms.", "Electrons between the atoms, as in an electride, count as an atom's unless the density has a maximum there.", "The values leave out spin–orbit coupling."], "structure": {"cell": {"a": 4.117, "b": 12.348, "c": 4.087}, "sites": [["Ag", "2a", 0, 0, 0], ["Ag", "4i", 0, 0.3333, 0], ["Ag", "4j", 0, 0.167, 0.5], ["Au", "2c", 0.5, 0, 0.5]], "relaxed_in": "r²SCAN", "starting_structure": "a calculated one from the Alexandria database"}, "values": {"mean_charges_e": {"Ag": 0.07, "Au": -0.37}, "charges_of_unlike_sites_e": {"Ag1": 0.12, "Ag2": 0.06, "Ag3": 0.06}, "mean_basin_volumes_Å3": {"Ag": 16.8, "Au": 19.9}}, "ground_state": {"method": "r²SCAN", "program": "our DFT code", "energy_above_hull_meV_per_atom": 3, "magnetic_order": "none"}, "run_times": {"this_property": ["Our DFT code, r²SCAN single point with Bader charges (6 atoms, 864 k-points): 15 s on 4 vCPUs (AMD EPYC)."]}}